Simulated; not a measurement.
{"formula": "Mg2CoZn", "space_group": "Imm2", "property": "magnetocrystalline anisotropy and orbital moments", "method": {"name": "r²SCAN with spin–orbit coupling, in the projected form, by second variation, summed by tetrahedra", "program": "dft", "known_error": "On 20 ferromagnetic metals in our tests, given their measured structures and orders, it had the measured easy direction for 16 and the anisotropy constant within a factor of two for 10, but another order can reverse its sign. r²SCAN has no unique form for spins that can tilt. On 60 random magnets with small cells, in the DFT code but with smearing, older PAW data and coarser k-meshes, the spin–orbit part in its multicollinear form, which we trust less, differed from the projected form's by a median of 21%, and had the other sign for 6. In the projected form, second variation came within 10% of self-consistent runs for 56 of the 58 of those that had both."}, "notes": ["The anisotropy is for 0 K, and includes the dipolar energy. We haven't tested the orbital moments against measurements.", "The remaining notes are on the crystal's structure and ground state.", "r²SCAN puts the magnetic metals Cr, Fe and Co too low in energy beside many of their compounds, so one that has been made can seem unstable, most of all where that element is among its competing phases.", "r²SCAN can give a metal moments that are too large, or that the real one lacks, and can choose the wrong order."], "structure": {"cell": {"a": 3.179, "b": 4.445, "c": 9.065}, "sites": [["Mg", "2a", 0, 0, 0], ["Mg", "2b", 0, 0.5, 0.2175], ["Co", "2a", 0, 0, 0.4738], ["Zn", "2b", 0, 0.5, 0.7658]], "relaxed_in": "r²SCAN", "starting_structure": "a calculated one from the Alexandria database"}, "values": {"anisotropy_constant_MJ_per_m3": 0.0007, "anisotropy_energy_meV_per_magnetic_atom": 0.0003, "hard_axis": "[410]", "direction_is_clear_of_the_k_point_error": false, "orbital_moments_μB": {"spins along [−0.48 1 0]": {"Co": 0.074}, "spins along c": {"Co": 0.073}}}, "ground_state": {"method": "r²SCAN", "program": "dft", "energy_above_hull_meV_per_atom": 95, "magnetic_order": "antiferromagnetic"}, "notes_on_the_results": {"notes": ["In the calculated order, spins are opposed in all of the Co–Co pairs at 3.18 Å and in all at 4.44 Å. The real crystal's pattern can be another.", "Spin–orbit coupling is added to the collinear state by second variation. In r²SCAN the spin moments within atomic spheres are Co ±1.67 μB.", "The easiest direction comes out as [−0.48 1 0]. Spins along c cost 0.0003 meV per magnetic atom more, and along [410], the hardest, 0.0215. The barrier between the first two is K = 0.0007 MJ/m³, to within about 0.0056 from the k-points and how they are summed. K is too near its error, so which direction is easier isn't settled. The order has less symmetry than the crystal, and this is for the domain whose spins are reversed by the shortest step along [1 −1 1] and kept by that along [111].", "In meV per magnetic atom, the energy along c less that along [−0.48 1 0] is made of +0.0023 from spin–orbit coupling in second variation with smearing, +0.0013 from removing the smearing and −0.0033 from the dipolar fields between the atoms (without a sample's shape). Half the change in each element's spin–orbit energy is Mg −0.0006, Co −0.0042, Zn +0.0064. That splits what two elements cause together equally between them, and would add up to the first part if second order were exact. The shares leave out what removing the smearing adds, so they are at best a rough guide to which element causes the anisotropy.", "Orbital moments are means over a site's atoms, projected on orthogonalised (Löwdin) atomic orbitals, in second variation, and positive where parallel to the atom's spin.", "The dipolar part is summed over the spin density of the run without spin–orbit coupling. It leaves out each atom's field on itself, taking an atom to be all the points that lie nearest to it. With touching spheres as the atoms, it would be −0.0038 meV per magnetic atom, in place of −0.0033.", "In its projected form, r²SCAN sees the spin density only along the direction that is being tested, so a tilt of the spins away from that direction has no exchange field.", "The finest k-mesh has 2,304 points. The directions' energies are summed on it by tetrahedra, which have no smearing but converge more slowly with the k-mesh. The density, the spin and orbital moments and the elements' shares have a Gaussian smearing of 0.1 eV. The PAW data and the cutoff, of 561 eV, are the defaults of the DFT code."]}, "run_times": {"this_property": ["r²SCAN single point (8 atoms, 288 k-points, spin-polarised): 42 s on 4 vCPUs (Intel Xeon).", "NumPy and SciPy, dipolar sum over the spin density: 4 s on 4 vCPUs (Intel Xeon).", "r²SCAN single point with force-theorem magnetic anisotropy, continued from the converged state (8 atoms, 288 k-points, 2,304-point k-mesh for the non-self-consistent bands, spin-polarised): 7.4 min on 4 vCPUs (Intel Xeon).", "Together these used 33 vCPU-minutes."]}}